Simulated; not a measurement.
{"formula": "Ca6Ag5Sb", "space_group": "Immm", "property": "relaxed structure and formation energy", "method": {"name": "r²SCAN", "program": "dft", "known_error": "On alloys and other crystals with few anions or none in our tests, it missed measured formation enthalpies by 0.05 eV per atom and volumes by 1.5% on average. Its competing phases and elements may have used any of our builds. Put on one zero, their energies agreed within 0.13 meV per atom in nine of ten, but about one magnetic run in fifty ended in another state."}, "notes": ["A learned potential took the relaxation's first steps, and DFT finished it. No distortion of lower symmetry was looked for, except any that an order of spins or orbitals brings, so the crystal may be unstable against one.", "The values with spin–orbit coupling rest on a further run, with no atom moved. All the others leave it out.", "The hull is built from a list of measured and predicted phases of these elements, in the same method. Most of those were relaxed by a learned potential and then loosely by DFT, which in a few left the potential's cell as it was.", "In our tests the cohesive energies of 22 transition metals missed by 0.4 eV per atom on average, and a compound carries its elements' errors in proportion.", "The states at the Fermi level are averaged over about 0.1 eV.", "A label such as Ca1 counts that element's sites, in the structure's order.", "The formation energy is relative to fcc Ca, fcc Ag and rhombohedral Sb.", "Our list of phases has no other structure of this formula, so none was compared."], "values": {"formation_energy_eV_per_atom": -0.448, "energy_above_hull_meV_per_atom": 52, "cohesive_energy_eV_per_atom": 2.9, "band_gap_eV": 0.0, "states_at_fermi_level_per_eV_per_atom": 0.44, "unenhanced_sommerfeld_coefficient_mJ_per_K2_per_mol_of_atoms": 1.05, "density_g_per_cm3": 4.87, "volume_Å3_per_atom": 25.61, "magnetic_order": "none", "formation_energy_with_spin_orbit_eV_per_atom": -0.447, "band_gap_with_spin_orbit_eV": 0.0, "states_at_fermi_level_with_spin_orbit_per_eV_per_atom": 0.45, "dimensions_of_bonding": 3, "is_polar": false, "nearest_neighbours_Å": {"Ca–Ag": 3.11, "Ca–Sb": 3.21}, "neighbours": {"Ca1": "6 Ag (2 at 3.18, 2 at 3.21 and 2 at 3.38 Å), 2 Sb at 3.21 Å and 6 Ca (1 at 3.69, 4 at 3.70 and 1 at 3.78 Å)", "Ca2": "7 Ag at 3.11 to 3.25 Å, 1 Sb at 3.24 Å and 6 Ca (4 at 3.70, 1 at 3.73 and 1 at 3.74 Å)", "Ag1": "8 Ca (4 at 3.18 and 4 at 3.24 Å), 4 Ag at 3.69 Å and 2 Sb at 3.74 Å", "Ag2": "8 Ca (4 at 3.20, 2 at 3.21 and 2 at 3.25 Å) and 6 Ag (2 at 3.60, 2 at 3.69 and 2 at 3.74 Å)", "Ag3": "8 Ca (2 at 3.11, 4 at 3.20 and 2 at 3.38 Å) and 4 Ag (2 at 3.60 and 2 at 3.74 Å)", "Sb": "8 Ca (4 at 3.21 and 4 at 3.24 Å) and 6 Ag (2 at 3.74 and 4 at 3.81 Å)"}, "lowest_mixture_of_other_formulas": [{"formula": "CaAg", "space_group": "Pnma", "share_of_atoms": 0.611, "formation_energy_eV_per_atom": -0.308, "structure_is_by_analogy": true}, {"formula": "Ca5Sb3", "space_group": "Pnma", "share_of_atoms": 0.222, "formation_energy_eV_per_atom": -1.194, "structure_is_from": "the Materials Project"}, {"formula": "CaAg2", "space_group": "Imma", "share_of_atoms": 0.167, "formation_energy_eV_per_atom": -0.28, "structure_is_from": "the Materials Project"}], "energy_above_that_mixture_meV_per_atom": 52}, "structure": {"cell": {"a": 5.186, "b": 7.476, "c": 15.852}, "sites": [["Ca", "4g", 0, 0.247, 0], ["Ca", "8l", 0, 0.2502, 0.3333], ["Ag", "2b", 0, 0.5, 0.5], ["Ag", "4i", 0, 0, 0.1659], ["Ag", "4j", 0.5, 0, 0.3235], ["Sb", "2c", 0.5, 0.5, 0]], "relaxed_in": "r²SCAN", "before_relaxation": {"source": "a calculated one from the Alexandria database", "space_group": "Immm", "cell": {"a": 5.214, "b": 7.562, "c": 15.886}, "sites": [["Ca", "4g", 0, 0.2478, 0], ["Ca", "8l", 0, 0.2502, 0.3329], ["Ag", "2b", 0, 0.5, 0.5], ["Ag", "4i", 0, 0, 0.1662], ["Ag", "4j", 0.5, 0, 0.3258], ["Sb", "2c", 0.5, 0.5, 0]]}}, "notes_on_the_results": {"notes": ["The CaAg in the mixture lies 2 meV per atom below a measured form, which is in space group Cmcm (COD 1509163).", "No lower state came from starting with parallel or opposed spins."]}, "run_times": {"relaxation_and_ground_state": ["The learned potential PET-MAD, first guess at the structure, which DFT may not use (12 atoms): 10 s on 4 vCPUs (AMD EPYC).", "r²SCAN single point, 10 runs (12 atoms): from 16 s (120 k-points, light settings) to 51 s (120 k-points, spin-polarised, light settings) on 4 vCPUs (AMD EPYC), summing to 5.5 min.", "r²SCAN single point (12 atoms, 320 k-points): 11 s on 16 vCPUs (AMD EPYC).", "r²SCAN relaxation, 2 runs (12 atoms): 16 s (135 k-points, 5 steps) and 24 s (320 k-points, 4 steps) on 16 vCPUs (AMD EPYC).", "r²SCAN single point with band energies (12 atoms, 144 k-points, bands at 136 k-points): 21 s on 16 vCPUs (AMD EPYC).", "r²SCAN single point with density of states (12 atoms, 72 k-points, 576-point k-mesh for the density of states): 11 s on 16 vCPUs (AMD EPYC).", "r²SCAN+SOC single point with density of states (12 atoms, 72 k-points, 576-point k-mesh for the density of states): 63 s on 16 vCPUs (AMD EPYC).", "Together these used 62 vCPU-minutes."]}}